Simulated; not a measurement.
{"material": "PdIn on Ga₂AsP(001)", "family": "semiconductors under one contact", "design": {"semiconductor": "Ga2AsP", "face": "(001)", "contact": "PdIn"}, "name": "PdIn on Ga₂AsP(001)", "semiconductor": "Ga2AsP", "semiconductor_face": "(001)", "contact": "PdIn", "contact_structure": "CsCl type", "contact_space_group": "Pm-3m", "spin": "none, so any magnetic order is left out", "terminating_element": null, "segregated_element": null, "method": "Periodic cells of alternating semiconductor and contact, each with two interfaces and its own orientation of the contact, which takes the strain. The learned potential PET-MAD chose each cell's endings and arrangement. Our DFT code then relaxed all but the semiconductor's middle in r²SCAN (PAW, 480 eV). A barrier joins r²SCAN's Fermi level to the bulk's HSE06 band edges through the electrostatic potential in that middle, with spin–orbit coupling in the valence edge. It and the interface energy are means of the cell's two interfaces. The interface energy is against the bulk semiconductor and the strained contact, whose strain energy is the learned potential's, at the chemical potentials given, which are in the middle of any range that is left free, and against the pure element for any added atoms. That with no reservoir has each cell at the potentials that favour it least, of those that the two crystals allow with the difference between the two mixed elements held as given. A relaxation has settled once its forces are under 0.12 eV/Å and the next step promises under 0.03 eV, or once they are under 0.35 eV/Å and two steps have gained under 0.03 eV.", "check_against_measurements": {"summary": "The calculated electron barriers were compared with 84 published values, for cleanly laid metals and a few silicides on 16 semiconductors, and their difference between two semiconductors under one contact was 0.42 eV off (root mean square), or 0.38 eV without two partly finished cases. Diamond, SiC, GaN and ZnO were then set aside, as their barriers had been 0.6 to 1.2 eV off in separate checks of changing the contact, and on the other eleven it was 0.30 eV off, against 0.58 eV for predicting none, with barriers that were 0.16 eV too low on average, and nearly 0.4 eV on ZnS, ZnTe and CdTe. The difference between two contacts on one III–V crystal was worse than predicting none, and so was that between two nitrides or other such compounds on Si or Ge. On Ge, counting a later comparison, six of the seven contacts that were calculated under 0.35 eV measure 0.49 to 0.60. The ordered alloys, InAs, GaSb, AlSb, AlP, BP, BAs, BeTe, CdSe, the polar faces of CdS, compound contacts on any of these but Si and Ge, hole barriers, interface energies and the effect of changing the face are unchecked.", "properties": {"electron barrier": {"bar": "missed, with an error in a change of 0.42 eV, against a bar of 0.40 and 1.50 for predicting no change, once two partly finished cases are counted", "least_change_taken_as_resolved": "0.45 eV"}}, "failed": {"a barrier's change between two contacts on one III–V crystal": "an error in a change of 0.22 eV, against a bar of 0.40 and 0.17 for predicting no change", "a barrier's change between two nitrides or other such compounds on Si or Ge": "an error in a change of 0.36 eV, against a bar of 0.40 and 0.26 for predicting no change"}}, "notes": ["arsenic's chemical potential is against its layers as r²SCAN relaxed them, which lie much further apart than in grey arsenic", "every interface is clean and at 0 K; the search lets the outer 3 to 4 Å of each crystal mix, which for a reactive metal can take up most or all of the contact, as that may be only 11 Å thick", "the search is short and can miss the lowest arrangement, and the barriers have no image lowering or band bending", "the k-mesh is shifted to leave out the zone's centre, so states at a band's very edge aren't sampled; a negative barrier means that the Fermi level lies in the band, and its size is rough", "VASP supplied the band edges' small steps from the k-mesh to the true extrema, and the spin–orbit shift", "the two mixed elements' chemical potentials differ as the energies of formation of GaAs and GaP do, or as nearly as the contact allows", "Ga₂AsP is an ordered crystal, which stands for the alloy with equal parts"], "caution": "Some of these results are doubtful; see the notes after them.", "electron_barrier_eV": 1.14, "hole_barrier_eV": 0.67, "hse06_band_gap_eV": 1.81, "interface_energy_J_per_m2": 0.87, "interface_energy_with_no_reservoir_J_per_m2": 1.13, "values_are": "means over the cells", "cells_without_a_result": 0, "barrier_standard_error_eV": 0.07, "barrier_standard_error_is": "from the 0.14 eV by which such a contact's cells usually scatter", "chemical_potentials_against_the_elements_eV": {"Ga": -0.44, "As": -0.44, "P": -0.59, "Pd": -0.57, "In": -0.57}, "cells": [{"contact_face": "(111)", "contact_strains_percent": [2.1, -1.8], "area_angstrom2": 92.7, "formula": "As30Ga58In30P24Pd34", "electron_barrier_eV": 1.11, "hole_barrier_eV": 0.7, "interface_energy_J_per_m2": 0.87, "rough_electron_barriers_at_the_semiconductors_upper_and_lower_faces_from_the_field_in_its_middle_eV": [1.19, 1.02], "k_mesh": [4, 2, 1], "largest_force_eV_per_angstrom": 0.039, "relaxation_settled": true, "thickest_mixed_layer_angstrom": 0.0, "contact_atoms": 64, "contact_atoms_over_3.6_angstrom_from_the_semiconductors": 36, "structure_from_the_learned_potential": {"lattice_angstrom": [[0.0, 7.861, 0.0], [-11.791, -3.931, 0.0], [-5.126, -4.271, 38.154]], "species": ["In", "In", "In", "In", "In", "Pd", "Pd", "Pd", "Pd", "Pd", "In", "In", "In", "In", "In", "Pd", "Pd", "Pd", "Pd", "Ga", "Ga", "Ga", "Ga", "Ga", "Ga", "As", "As", "As", "As", "As", "As", "Ga", "Ga", "Ga", "Ga", "Ga", "Ga", "P", "P", "P", "P", "P", "P", "Ga", "Ga", "Ga", "Ga", "Ga", "Ga", "As", "As", "As", "As", "As", "As", "Ga", "Ga", "Ga", "Ga", "Ga", "Ga", "P", "P", "P", "P", "P", "P", "Ga", "Ga", "Ga", "Ga", "Ga", "Ga", "As", "As", "As", "As", "As", "As", "Ga", "Ga", "Ga", "Ga", "Ga", "Ga", "P", "P", "P", "P", "P", "P", "Ga", "Ga", "Ga", "Ga", "Ga", "Ga", "As", "As", "As", "As", "As", "As", "Ga", "Ga", "Ga", "Ga", "Ga", "Ga", "P", "P", "P", "P", "P", "P", "Ga", "Ga", "Ga", "Ga", "Ga", "Ga", "As", "As", "As", "As", "As", "As", "Ga", "Ga", "Ga", "Ga", "Pd", "Pd", "Pd", "Pd", "Pd", "In", "In", "In", "In", "In", "Pd", "Pd", "Pd", "Pd", "Pd", "In", "In", "In", "In", "In", "Pd", "Pd", "Pd", "Pd", "Pd", "In", "In", "In", "In", "In", "Pd", "Pd", "Pd", "Pd", "Pd", "In", "In", "In", "In", "In", "Pd", "Pd", "Pd", "Pd", "Pd"], "cartesian_positions_angstrom": [[-1.18, 6.48, -15.092], [-10.618, -1.411, -15.053], [-8.181, 2.551, -14.989], [-3.613, 2.547, -14.977], [-5.902, -1.556, -14.794], [-1.172, 3.839, -13.939], [-10.607, 3.799, -13.89], [-3.609, -0.057, -13.823], [-8.19, -0.045, -13.824], [-5.884, 3.882, -13.133], [-1.122, 1.197, -13.241], [-10.665, 1.182, -13.163], [-8.288, -2.699, -13.193], [-3.49, 5.167, -13.168], [-5.896, 1.169, -12.913], [-10.553, -1.369, -12.293], [-1.233, 6.523, -12.312], [-8.495, 2.56, -12.231], [-3.266, 2.564, -12.231], [-8.399, -0.132, -11.334], [-3.358, -0.123, -11.334], [-10.848, 3.756, -11.333], [-0.955, 3.74, -11.35], [-7.104, 3.981, -10.756], [-4.671, 3.981, -10.749], [-0.192, 5.742, -9.934], [-11.604, -2.117, -9.921], [-7.98, 1.824, -9.774], [-3.812, 1.824, -9.771], [-7.834, -1.876, -9.663], [-3.955, 5.994, -9.662], [-5.898, 1.938, -8.369], [-9.959, 1.929, -8.359], [-1.838, 1.928, -8.354], [-1.963, 5.897, -8.279], [-9.826, -1.963, -8.276], [-5.894, -1.835, -8.225], [-9.848, -0.001, -6.955], [-9.854, 3.9, -6.983], [-5.896, 0.072, -6.899], [-5.895, 3.946, -7.013], [-1.943, -0.003, -6.954], [-1.937, 3.9, -6.983], [-7.861, 0.0, -5.61], [-7.861, 3.931, -5.61], [-3.93, 0.0, -5.61], [-3.93, 3.931, -5.61], [0.0, 0.0, -5.61], [0.0, 3.931, -5.61], [-7.861, 1.965, -4.171], [-7.861, -1.965, -4.171], [-3.93, 1.965, -4.171], [-3.93, 5.896, -4.171], [-11.791, -1.965, -4.171], [-11.791, 1.965, -4.171], [-9.826, 1.965, -2.731], [-9.826, -1.965, -2.731], [-5.896, 1.965, -2.731], [-5.896, 5.896, -2.731], [-1.965, 1.965, -2.731], [-1.965, 5.896, -2.731], [-9.826, 0.0, -1.39], [-9.826, 3.931, -1.39], [-5.896, 0.0, -1.39], [-5.896, 3.931, -1.39], [-1.965, 0.0, -1.39], [-1.965, 3.931, -1.39], [-7.861, 0.0, -0.048], [-7.861, 3.931, -0.048], [-3.93, 0.0, -0.048], [-3.93, 3.931, -0.048], [0.0, 0.0, -0.048], [0.0, 3.931, -0.048], [-7.861, 1.965, 1.39], [-7.861, -1.965, 1.39], [-3.93, 1.965, 1.39], [-3.93, 5.896, 1.39], [-11.791, -1.965, 1.39], [-11.791, 1.965, 1.39], [-9.826, 1.965, 2.83], [-9.826, -1.965, 2.83], [-5.896, 1.965, 2.83], [-5.896, 5.896, 2.83], [-1.965, 1.965, 2.83], [-1.965, 5.896, 2.83], [-9.826, 0.0, 4.172], [-9.826, 3.931, 4.172], [-5.896, 0.0, 4.172], [-5.896, 3.931, 4.172], [-1.965, 0.0, 4.172], [-1.965, 3.931, 4.172], [-7.861, 0.0, 5.513], [-7.861, 3.931, 5.513], [-3.93, 0.0, 5.513], [-3.93, 3.931, 5.513], [0.0, 0.0, 5.513], [0.0, 3.931, 5.513], [-7.872, 1.967, 6.954], [-7.847, -1.967, 6.96], [-3.929, 1.975, 6.953], [-3.933, 5.884, 6.932], [-11.782, -1.963, 6.953], [-11.807, 1.962, 6.959], [-9.814, -1.973, 8.39], [-9.842, 1.953, 8.391], [-1.999, 5.884, 8.387], [-5.903, 1.997, 8.385], [-5.865, 5.89, 8.391], [-1.956, 1.986, 8.388], [-2.043, 0.003, 9.71], [-5.809, 0.018, 9.705], [-9.907, 3.917, 9.742], [-9.749, -0.014, 9.75], [-1.938, 3.94, 9.761], [-5.927, 3.946, 9.763], [-0.127, 7.803, 11.052], [-7.718, -0.038, 11.047], [-11.698, -0.064, 11.085], [-7.965, 3.887, 11.081], [-3.933, 3.885, 11.096], [-3.928, 0.205, 11.188], [-3.917, 5.958, 12.432], [-0.387, 1.919, 12.482], [-7.538, 1.941, 12.489], [-7.953, -1.98, 12.528], [-11.682, 1.925, 12.554], [-3.944, 2.157, 12.844], [-5.938, 5.159, 13.706], [-1.927, 5.149, 13.731], [-9.292, 1.142, 13.922], [-10.534, -2.783, 14.039], [-6.008, 2.654, 14.349], [-1.897, 2.645, 14.357], [-8.76, -1.204, 14.786], [-10.987, 2.713, 14.88], [-3.958, 6.427, 14.934], [-6.278, 0.005, 15.397], [-1.655, 0.0, 15.447], [-8.506, 3.683, 15.555], [-11.209, -0.273, 15.648], [-3.953, 3.756, 15.733], [-1.577, 5.149, 16.239], [-6.35, 5.155, 16.217], [-8.734, 1.094, 16.513], [-11.018, -2.873, 16.648], [-3.972, 1.127, 16.563], [-6.316, 2.424, 17.4], [-1.623, 2.404, 17.453], [-8.651, -1.579, 17.515], [-11.073, 2.31, 17.602], [-3.96, 6.319, 17.58], [-1.595, -0.22, 18.438], [-11.032, -0.422, 18.556], [-6.339, -0.2, 18.38], [-3.968, 3.602, 18.563], [-8.667, 3.605, 18.443], [-11.023, -3.033, 19.488], [-8.704, 0.968, 19.352], [-3.97, 0.976, 19.385], [-1.582, 4.938, 19.284], [-6.317, 4.974, 19.261], [-3.913, 6.152, 20.342], [-1.618, 2.292, 20.288], [-8.653, -1.684, 20.34], [-6.362, 2.323, 20.232], [-11.034, 2.126, 20.496], [-1.561, -0.389, 21.301], [-11.028, -0.497, 21.406], [-6.286, -0.348, 21.238], [-3.982, 3.531, 21.336], [-8.704, 3.526, 21.312], [-6.396, 4.878, 22.055], [-3.871, 0.885, 22.174], [-11.022, -3.216, 22.376], [-8.641, 0.872, 22.122], [-1.604, 4.804, 22.07]]}, "structure_relaxed_in_r2scan": {"lattice_angstrom": [[0.0, 7.861, 0.0], [-11.791, -3.931, 0.0], [-5.173, -4.06, 38.166]], "species": ["In", "In", "In", "In", "In", "Pd", "Pd", "Pd", "Pd", "Pd", "In", "In", "In", "In", "In", "Pd", "Pd", "Pd", "Pd", "Ga", "Ga", "Ga", "Ga", "Ga", "Ga", "As", "As", "As", "As", "As", "As", "Ga", "Ga", "Ga", "Ga", "Ga", "Ga", "P", "P", "P", "P", "P", "P", "Ga", "Ga", "Ga", "Ga", "Ga", "Ga", "As", "As", "As", "As", "As", "As", "Ga", "Ga", "Ga", "Ga", "Ga", "Ga", "P", "P", "P", "P", "P", "P", "Ga", "Ga", "Ga", "Ga", "Ga", "Ga", "As", "As", "As", "As", "As", "As", "Ga", "Ga", "Ga", "Ga", "Ga", "Ga", "P", "P", "P", "P", "P", "P", "Ga", "Ga", "Ga", "Ga", "Ga", "Ga", "As", "As", "As", "As", "As", "As", "Ga", "Ga", "Ga", "Ga", "Ga", "Ga", "P", "P", "P", "P", "P", "P", "Ga", "Ga", "Ga", "Ga", "Ga", "Ga", "As", "As", "As", "As", "As", "As", "Ga", "Ga", "Ga", "Ga", "Pd", "Pd", "Pd", "Pd", "Pd", "In", "In", "In", "In", "In", "Pd", "Pd", "Pd", "Pd", "Pd", "In", "In", "In", "In", "In", "Pd", "Pd", "Pd", "Pd", "Pd", "In", "In", "In", "In", "In", "Pd", "Pd", "Pd", "Pd", "Pd", "In", "In", "In", "In", "In", "Pd", "Pd", "Pd", "Pd", "Pd"], "cartesian_positions_angstrom": [[-1.16, 6.342, -15.089], [-10.592, -1.527, -15.067], [-8.114, 2.481, -14.923], [-3.612, 2.454, -14.95], [-5.902, -1.638, -14.831], [-1.168, 3.768, -13.917], [-10.646, 3.7, -13.965], [-3.535, -0.163, -13.922], [-8.259, -0.098, -13.829], [-5.922, 3.771, -13.178], [-1.158, 1.101, -13.264], [-10.643, 1.082, -13.135], [-8.289, -2.735, -13.217], [-3.543, 5.088, -13.203], [-5.825, 1.032, -12.927], [-10.644, -1.554, -12.372], [-1.271, 6.415, -12.325], [-8.625, 2.612, -12.17], [-3.19, 2.562, -12.178], [-7.936, 0.012, -11.347], [-3.532, -0.091, -11.388], [-10.938, 3.714, -11.352], [-0.874, 3.705, -11.317], [-7.101, 4.029, -10.792], [-4.674, 3.998, -10.765], [-0.136, 5.733, -9.895], [-11.682, -2.133, -9.888], [-7.965, 1.917, -9.731], [-3.828, 1.848, -9.754], [-7.836, -1.814, -9.695], [-3.949, 6.026, -9.678], [-5.896, 1.994, -8.362], [-9.941, 1.926, -8.325], [-1.874, 1.92, -8.323], [-1.962, 5.901, -8.288], [-9.839, -1.94, -8.307], [-5.9, -1.812, -8.227], [-9.842, -0.003, -6.943], [-9.851, 3.922, -6.987], [-5.895, 0.101, -6.901], [-5.892, 3.977, -6.994], [-1.95, -0.01, -6.94], [-1.942, 3.908, -6.978], [-7.861, 0.0, -5.61], [-7.861, 3.931, -5.61], [-3.93, 0.0, -5.61], [-3.93, 3.931, -5.61], [0.0, 0.0, -5.61], [0.0, 3.931, -5.61], [-7.861, 1.965, -4.171], [-7.861, -1.965, -4.171], [-3.93, 1.965, -4.171], [-3.93, 5.896, -4.171], [-11.791, -1.965, -4.171], [-11.791, 1.965, -4.171], [-9.826, 1.965, -2.731], [-9.826, -1.965, -2.731], [-5.896, 1.965, -2.731], [-5.896, 5.896, -2.731], [-1.965, 1.965, -2.731], [-1.965, 5.896, -2.731], [-9.826, 0.0, -1.39], [-9.826, 3.931, -1.39], [-5.896, 0.0, -1.39], [-5.896, 3.931, -1.39], [-1.965, 0.0, -1.39], [-1.965, 3.931, -1.39], [-7.861, 0.0, -0.048], [-7.861, 3.931, -0.048], [-3.93, 0.0, -0.048], [-3.93, 3.931, -0.048], [0.0, 0.0, -0.048], [0.0, 3.931, -0.048], [-7.861, 1.965, 1.39], [-7.861, -1.965, 1.39], [-3.93, 1.965, 1.39], [-3.93, 5.896, 1.39], [-11.791, -1.965, 1.39], [-11.791, 1.965, 1.39], [-9.826, 1.965, 2.83], [-9.826, -1.965, 2.83], [-5.896, 1.965, 2.83], [-5.896, 5.896, 2.83], [-1.965, 1.965, 2.83], [-1.965, 5.896, 2.83], [-9.826, 0.0, 4.172], [-9.826, 3.931, 4.172], [-5.896, 0.0, 4.172], [-5.896, 3.931, 4.172], [-1.965, 0.0, 4.172], [-1.965, 3.931, 4.172], [-7.861, 0.0, 5.513], [-7.861, 3.931, 5.513], [-3.93, 0.0, 5.513], [-3.93, 3.931, 5.513], [0.0, 0.0, 5.513], [0.0, 3.931, 5.513], [-7.877, 1.967, 6.954], [-7.848, -1.969, 6.957], [-3.93, 1.976, 6.948], [-3.933, 5.882, 6.931], [-11.78, -1.964, 6.951], [-11.809, 1.961, 6.958], [-9.814, -1.992, 8.396], [-9.847, 1.938, 8.4], [-1.998, 5.882, 8.392], [-5.904, 1.994, 8.382], [-5.869, 5.887, 8.392], [-1.957, 1.985, 8.385], [-2.051, 0.007, 9.7], [-5.809, 0.017, 9.692], [-9.915, 3.9, 9.745], [-9.747, -0.035, 9.748], [-1.933, 3.932, 9.757], [-5.944, 3.939, 9.754], [-0.146, 7.783, 11.05], [-7.71, -0.056, 11.04], [-11.696, -0.088, 11.087], [-7.975, 3.87, 11.09], [-3.942, 3.9, 11.071], [-3.934, 0.209, 11.179], [-3.916, 5.971, 12.414], [-0.347, 1.879, 12.497], [-7.577, 1.9, 12.497], [-7.897, -2.006, 12.522], [-11.718, 1.893, 12.539], [-3.947, 2.168, 12.784], [-5.914, 5.117, 13.735], [-1.943, 5.112, 13.733], [-9.267, 1.034, 13.947], [-10.55, -2.882, 14.07], [-5.964, 2.575, 14.32], [-1.937, 2.574, 14.323], [-8.726, -1.355, 14.813], [-10.988, 2.576, 14.887], [-3.946, 6.397, 14.936], [-6.282, -0.032, 15.445], [-1.624, -0.03, 15.49], [-8.479, 3.645, 15.577], [-11.213, -0.335, 15.633], [-3.951, 3.726, 15.748], [-1.588, 5.062, 16.267], [-6.306, 5.084, 16.293], [-8.812, 1.071, 16.507], [-10.88, -2.91, 16.648], [-3.947, 1.117, 16.578], [-6.306, 2.386, 17.401], [-1.604, 2.36, 17.448], [-8.597, -1.542, 17.538], [-11.108, 2.337, 17.594], [-3.958, 6.351, 17.584], [-1.58, -0.207, 18.621], [-11.059, -0.352, 18.524], [-6.324, -0.184, 18.555], [-3.97, 3.656, 18.582], [-8.651, 3.664, 18.476], [-11.008, -2.961, 19.463], [-8.729, 1.021, 19.325], [-3.96, 1.031, 19.4], [-1.603, 4.957, 19.262], [-6.311, 4.998, 19.276], [-3.907, 6.233, 20.349], [-1.583, 2.34, 20.34], [-8.681, -1.624, 20.372], [-6.41, 2.36, 20.235], [-11.073, 2.243, 20.432], [-1.579, -0.305, 21.4], [-11.038, -0.366, 21.4], [-6.291, -0.304, 21.315], [-4.003, 3.596, 21.331], [-8.737, 3.595, 21.337], [-6.407, 4.898, 22.066], [-3.896, 0.985, 22.197], [-11.048, -3.047, 22.346], [-8.645, 0.942, 22.09], [-1.643, 4.87, 22.031]]}}, {"contact_face": "(110)", "contact_strains_percent": [4.2, -1.8], "area_angstrom2": 92.7, "formula": "As24Ga54In35P24Pd38", "electron_barrier_eV": 1.13, "hole_barrier_eV": 0.68, "interface_energy_J_per_m2": 0.88, "k_mesh": [6, 2, 1], "largest_force_eV_per_angstrom": 0.037, "relaxation_settled": true, "thickest_mixed_layer_angstrom": 0.1, "contact_atoms": 73, "contact_atoms_over_3.6_angstrom_from_the_semiconductors": 48, "structure_from_the_learned_potential": {"lattice_angstrom": [[3.93, 3.931, 0.0], [-11.791, 11.792, 0.0], [-5.808, 3.936, 38.031]], "species": ["In", "In", "In", "In", "In", "Pd", "Pd", "In", "Pd", "Pd", "Pd", "Pd", "Pd", "Pd", "Pd", "Pd", "In", "In", "In", "In", "In", "In", "Pd", "Pd", "Pd", "Ga", "Ga", "Ga", "Ga", "Ga", "Ga", "As", "As", "As", "As", "As", "As", "Ga", "Ga", "Ga", "Ga", "Ga", "Ga", "P", "P", "P", "P", "P", "P", "Ga", "Ga", "Ga", "Ga", "Ga", "Ga", "As", "As", "As", "As", "As", "As", "Ga", "Ga", "Ga", "Ga", "Ga", "Ga", "P", "P", "P", "P", "P", "P", "Ga", "Ga", "Ga", "Ga", "Ga", "Ga", "As", "As", "As", "As", "As", "As", "Ga", "Ga", "Ga", "Ga", "Ga", "Ga", "P", "P", "P", "P", "P", "P", "Ga", "Ga", "Ga", "Ga", "Ga", "Ga", "As", "As", "As", "As", "As", "As", "Ga", "Ga", "Ga", "Ga", "Ga", "Ga", "P", "P", "P", "P", "P", "P", "Ga", "Ga", "Ga", "Ga", "Pd", "Ga", "Ga", "In", "Pd", "Pd", "In", "In", "Pd", "In", "Pd", "Pd", "Pd", "In", "Pd", "Pd", "In", "Pd", "In", "In", "Pd", "In", "Pd", "In", "Pd", "In", "Pd", "Pd", "Pd", "Pd", "Pd", "Pd", "In", "In", "In", "In", "In", "In", "Pd", "Pd", "Pd", "Pd", "Pd", "Pd", "In", "In", "In", "In", "In", "In"], "cartesian_positions_angstrom": [[-1.383, 6.624, -15.776], [-10.384, 13.034, -15.783], [-7.882, 7.858, -15.864], [-4.707, 7.232, -15.796], [-7.118, 12.413, -15.772], [-9.078, 10.446, -15.907], [-2.745, 9.205, -15.938], [-1.961, 1.968, -15.357], [-5.914, 9.82, -15.791], [-8.477, 15.011, -15.692], [-3.317, 4.675, -15.682], [0.031, 3.914, -15.507], [-3.102, 7.08, -13.551], [-8.7, 12.566, -13.523], [-0.045, 6.605, -13.472], [0.062, 1.27, -13.472], [-7.598, 9.941, -13.55], [-4.206, 9.701, -13.565], [-6.71, 14.518, -13.434], [-5.096, 5.129, -13.437], [-1.746, 4.426, -13.289], [1.765, 3.434, -13.279], [-6.053, 7.688, -13.118], [-5.752, 11.953, -13.112], [-1.973, 1.942, -11.638], [-4.23, 7.738, -11.339], [-7.561, 11.898, -11.322], [-7.868, 7.856, -11.313], [-0.034, 0.171, -11.187], [0.043, 7.682, -11.184], [0.001, 3.925, -11.184], [-3.96, 9.764, -9.852], [-7.83, 9.875, -9.844], [-7.834, 13.827, -9.824], [-3.954, 5.818, -9.826], [-0.028, 5.831, -9.63], [0.028, 2.022, -9.632], [-2.01, 9.789, -8.364], [-9.782, 9.861, -8.359], [-5.893, 9.823, -8.345], [-9.729, 13.756, -8.27], [-2.063, 5.894, -8.269], [-1.966, 1.964, -8.219], [-5.891, 11.805, -6.998], [-9.812, 11.786, -6.961], [-1.98, 7.864, -6.962], [-5.9, 7.842, -6.999], [1.977, 3.919, -6.931], [-1.976, 3.938, -6.931], [-7.861, 7.862, -5.61], [-7.861, 11.792, -5.61], [-3.93, 3.931, -5.61], [-3.93, 7.862, -5.61], [0.0, 0.0, -5.61], [0.0, 3.931, -5.61], [-7.861, 9.827, -4.171], [-7.861, 13.758, -4.171], [-3.93, 5.896, -4.171], [-3.93, 9.827, -4.171], [0.0, 1.965, -4.171], [0.0, 5.896, -4.171], [-5.896, 13.758, -2.731], [-9.826, 13.758, -2.731], [-1.965, 9.827, -2.731], [-5.896, 9.827, -2.731], [1.965, 5.896, -2.731], [-1.965, 5.896, -2.731], [-5.896, 11.792, -1.39], [-9.826, 11.792, -1.39], [-1.965, 7.862, -1.39], [-5.896, 7.862, -1.39], [1.965, 3.931, -1.39], [-1.965, 3.931, -1.39], [-7.861, 7.862, -0.048], [-7.861, 11.792, -0.048], [-3.93, 3.931, -0.048], [-3.93, 7.862, -0.048], [0.0, 0.0, -0.048], [0.0, 3.931, -0.048], [-7.861, 9.827, 1.39], [-7.861, 13.758, 1.39], [-3.93, 5.896, 1.39], [-3.93, 9.827, 1.39], [0.0, 1.965, 1.39], [0.0, 5.896, 1.39], [-5.896, 13.758, 2.83], [-9.826, 13.758, 2.83], [-1.965, 9.827, 2.83], [-5.896, 9.827, 2.83], [1.965, 5.896, 2.83], [-1.965, 5.896, 2.83], [-5.896, 11.792, 4.172], [-9.826, 11.792, 4.172], [-1.965, 7.862, 4.172], [-5.896, 7.862, 4.172], [1.965, 3.931, 4.172], [-1.965, 3.931, 4.172], [-7.861, 7.862, 5.513], [-7.861, 11.792, 5.513], [-3.93, 3.931, 5.513], [-3.93, 7.862, 5.513], [0.0, 0.0, 5.513], [0.0, 3.931, 5.513], [-7.824, 9.821, 6.953], [-7.824, 13.75, 6.936], [-3.96, 5.898, 6.953], [-3.919, 9.823, 7.006], [0.007, 1.968, 6.925], [-0.06, 5.902, 6.949], [-1.986, 2.06, 8.293], [-9.798, 13.721, 8.324], [-5.851, 13.67, 8.363], [-2.036, 5.916, 8.413], [-5.901, 9.783, 8.452], [-5.869, 5.912, 8.466], [1.932, 3.981, 9.591], [-9.826, 11.737, 9.681], [-1.995, 3.933, 9.732], [-5.838, 11.765, 9.784], [-2.008, 7.849, 9.808], [-5.898, 7.858, 9.888], [-0.089, 0.444, 10.957], [-7.829, 12.108, 11.023], [-0.033, 7.388, 11.068], [0.019, 4.052, 11.092], [1.98, 2.069, 11.204], [-3.943, 8.201, 11.293], [-3.914, 11.496, 11.308], [-5.085, 5.549, 13.012], [0.32, 5.852, 12.941], [-0.272, 2.086, 12.95], [-6.709, 10.351, 13.14], [-10.167, 11.22, 13.16], [-3.916, 9.83, 13.174], [-1.989, 4.335, 13.201], [-2.723, 7.002, 13.173], [-5.007, 12.682, 13.231], [-8.054, 13.054, 13.287], [2.102, 3.721, 13.293], [0.124, 4.079, 15.278], [-8.608, 10.788, 15.512], [-7.378, 7.975, 15.295], [-7.959, 15.225, 15.457], [-4.226, 7.691, 15.315], [-0.942, 6.892, 15.32], [-2.123, 9.468, 15.596], [-1.784, 2.111, 15.336], [-5.55, 10.087, 15.644], [-10.053, 13.357, 15.388], [-3.076, 5.095, 15.604], [-6.622, 12.705, 15.559], [-0.032, 1.917, 17.493], [-8.438, 13.083, 17.723], [0.687, 6.593, 17.664], [-5.83, 7.85, 17.749], [-2.594, 7.208, 17.705], [-4.97, 12.342, 17.771], [1.954, 3.871, 17.586], [-10.347, 11.075, 17.712], [-1.26, 4.601, 17.62], [-3.827, 9.778, 17.843], [-4.578, 5.272, 17.888], [-7.069, 10.449, 17.862], [-8.167, 15.307, 19.873], [-8.825, 10.82, 20.014], [0.38, 4.347, 19.899], [-2.349, 9.565, 20.251], [-2.739, 4.883, 19.987], [-5.326, 10.109, 20.231], [-10.195, 13.421, 19.866], [-6.757, 12.724, 19.979], [-1.514, 2.281, 19.859], [-4.192, 7.511, 20.111], [-0.926, 6.933, 19.982], [-7.39, 8.21, 20.152]]}, "structure_relaxed_in_r2scan": {"lattice_angstrom": [[3.93, 3.931, 0.0], [-11.791, 11.792, 0.0], [-5.806, 3.907, 38.079]], "species": ["In", "In", "In", "In", "In", "Pd", "Pd", "In", "Pd", "Pd", "Pd", "Pd", "Pd", "Pd", "Pd", "Pd", "In", "In", "In", "In", "In", "In", "Pd", "Pd", "Pd", "Ga", "Ga", "Ga", "Ga", "Ga", "Ga", "As", "As", "As", "As", "As", "As", "Ga", "Ga", "Ga", "Ga", "Ga", "Ga", "P", "P", "P", "P", "P", "P", "Ga", "Ga", "Ga", "Ga", "Ga", "Ga", "As", "As", "As", "As", "As", "As", "Ga", "Ga", "Ga", "Ga", "Ga", "Ga", "P", "P", "P", "P", "P", "P", "Ga", "Ga", "Ga", "Ga", "Ga", "Ga", "As", "As", "As", "As", "As", "As", "Ga", "Ga", "Ga", "Ga", "Ga", "Ga", "P", "P", "P", "P", "P", "P", "Ga", "Ga", "Ga", "Ga", "Ga", "Ga", "As", "As", "As", "As", "As", "As", "Ga", "Ga", "Ga", "Ga", "Ga", "Ga", "P", "P", "P", "P", "P", "P", "Ga", "Ga", "Ga", "Ga", "Pd", "Ga", "Ga", "In", "Pd", "Pd", "In", "In", "Pd", "In", "Pd", "Pd", "Pd", "In", "Pd", "Pd", "In", "Pd", "In", "In", "Pd", "In", "Pd", "In", "Pd", "In", "Pd", "Pd", "Pd", "Pd", "Pd", "Pd", "In", "In", "In", "In", "In", "In", "Pd", "Pd", "Pd", "Pd", "Pd", "Pd", "In", "In", "In", "In", "In", "In"], "cartesian_positions_angstrom": [[-1.365, 6.622, -15.795], [-10.394, 13.055, -15.807], [-7.875, 7.869, -15.899], [-4.725, 7.251, -15.82], [-7.093, 12.402, -15.788], [-9.084, 10.453, -15.862], [-2.748, 9.211, -15.89], [-1.947, 1.978, -15.394], [-5.906, 9.826, -15.677], [-8.429, 14.962, -15.737], [-3.34, 4.737, -15.7], [0.011, 3.966, -15.537], [-3.078, 7.157, -13.566], [-8.731, 12.486, -13.541], [-0.02, 6.672, -13.517], [0.041, 1.204, -13.524], [-7.642, 9.891, -13.489], [-4.164, 9.754, -13.494], [-6.749, 14.478, -13.383], [-5.058, 5.169, -13.406], [-1.712, 4.467, -13.283], [1.731, 3.395, -13.302], [-5.996, 7.72, -13.112], [-5.809, 11.923, -13.106], [-1.974, 1.918, -11.745], [-4.245, 7.743, -11.294], [-7.559, 11.9, -11.282], [-7.864, 7.857, -11.296], [-0.121, 0.153, -11.188], [0.134, 7.688, -11.188], [0.015, 3.923, -11.169], [-3.961, 9.774, -9.825], [-7.834, 9.867, -9.82], [-7.861, 13.828, -9.796], [-3.932, 5.814, -9.808], [-0.034, 5.838, -9.631], [0.037, 2.01, -9.636], [-2.0, 9.791, -8.353], [-9.793, 9.854, -8.347], [-5.896, 9.822, -8.324], [-9.748, 13.747, -8.244], [-2.046, 5.901, -8.249], [-1.963, 1.963, -8.23], [-5.895, 11.805, -6.983], [-9.817, 11.777, -6.945], [-1.976, 7.871, -6.947], [-5.896, 7.84, -6.984], [1.976, 3.924, -6.925], [-1.976, 3.934, -6.927], [-7.861, 7.862, -5.61], [-7.861, 11.792, -5.61], [-3.93, 3.931, -5.61], [-3.93, 7.862, -5.61], [0.0, 0.0, -5.61], [0.0, 3.931, -5.61], [-7.861, 9.827, -4.171], [-7.861, 13.758, -4.171], [-3.93, 5.896, -4.171], [-3.93, 9.827, -4.171], [0.0, 1.965, -4.171], [0.0, 5.896, -4.171], [-5.896, 13.758, -2.731], [-9.826, 13.758, -2.731], [-1.965, 9.827, -2.731], [-5.896, 9.827, -2.731], [1.965, 5.896, -2.731], [-1.965, 5.896, -2.731], [-5.896, 11.792, -1.39], [-9.826, 11.792, -1.39], [-1.965, 7.862, -1.39], [-5.896, 7.862, -1.39], [1.965, 3.931, -1.39], [-1.965, 3.931, -1.39], [-7.861, 7.862, -0.048], [-7.861, 11.792, -0.048], [-3.93, 3.931, -0.048], [-3.93, 7.862, -0.048], [0.0, 0.0, -0.048], [0.0, 3.931, -0.048], [-7.861, 9.827, 1.39], [-7.861, 13.758, 1.39], [-3.93, 5.896, 1.39], [-3.93, 9.827, 1.39], [0.0, 1.965, 1.39], [0.0, 5.896, 1.39], [-5.896, 13.758, 2.83], [-9.826, 13.758, 2.83], [-1.965, 9.827, 2.83], [-5.896, 9.827, 2.83], [1.965, 5.896, 2.83], [-1.965, 5.896, 2.83], [-5.896, 11.792, 4.172], [-9.826, 11.792, 4.172], [-1.965, 7.862, 4.172], [-5.896, 7.862, 4.172], [1.965, 3.931, 4.172], [-1.965, 3.931, 4.172], [-7.861, 7.862, 5.513], [-7.861, 11.792, 5.513], [-3.93, 3.931, 5.513], [-3.93, 7.862, 5.513], [0.0, 0.0, 5.513], [0.0, 3.931, 5.513], [-7.829, 9.824, 6.947], [-7.828, 13.753, 6.934], [-3.964, 5.898, 6.943], [-3.929, 9.825, 6.992], [0.004, 1.97, 6.921], [-0.059, 5.903, 6.938], [-1.987, 2.075, 8.29], [-9.804, 13.741, 8.326], [-5.859, 13.687, 8.363], [-2.034, 5.909, 8.401], [-5.907, 9.793, 8.447], [-5.88, 5.914, 8.453], [1.916, 4.011, 9.577], [-9.844, 11.75, 9.689], [-2.01, 3.936, 9.733], [-5.852, 11.784, 9.765], [-2.013, 7.847, 9.768], [-5.899, 7.856, 9.87], [-0.086, 0.496, 10.944], [-7.833, 12.087, 11.045], [-0.067, 7.417, 11.083], [0.01, 4.094, 11.051], [2.078, 2.139, 11.19], [-3.928, 8.149, 11.262], [-3.93, 11.496, 11.275], [-5.111, 5.565, 12.961], [0.211, 5.84, 12.97], [-0.223, 2.105, 12.961], [-6.697, 10.311, 13.093], [-10.07, 11.152, 13.158], [-3.913, 9.796, 13.142], [-2.049, 4.297, 13.187], [-2.764, 6.978, 13.2], [-4.952, 12.611, 13.271], [-8.065, 13.131, 13.299], [2.104, 3.783, 13.279], [0.165, 4.033, 15.32], [-8.662, 10.828, 15.606], [-7.368, 7.968, 15.35], [-7.954, 15.299, 15.467], [-4.194, 7.7, 15.352], [-0.909, 6.965, 15.324], [-2.071, 9.509, 15.609], [-1.788, 2.117, 15.34], [-5.572, 10.084, 15.64], [-10.003, 13.37, 15.39], [-2.937, 5.084, 15.672], [-6.627, 12.69, 15.54], [-0.002, 1.881, 17.504], [-8.439, 12.962, 17.788], [0.767, 6.719, 17.7], [-5.836, 7.82, 17.836], [-2.499, 7.267, 17.771], [-5.118, 12.283, 17.849], [1.973, 3.854, 17.615], [-10.394, 11.02, 17.755], [-1.156, 4.674, 17.677], [-3.838, 9.767, 17.824], [-4.51, 5.333, 17.887], [-7.116, 10.35, 17.864], [-8.204, 15.264, 19.862], [-8.824, 10.652, 20.045], [0.447, 4.418, 19.898], [-2.305, 9.532, 20.172], [-2.718, 4.998, 20.021], [-5.393, 10.036, 20.169], [-10.213, 13.373, 19.934], [-6.843, 12.667, 20.046], [-1.451, 2.334, 19.927], [-4.177, 7.515, 20.161], [-0.825, 6.965, 20.018], [-7.433, 8.13, 20.188]]}}, {"contact_face": "(110)", "contact_strains_percent": [4.2, -1.8], "area_angstrom2": 92.7, "formula": "As30Ga55In35P24Pd35", "electron_barrier_eV": 1.13, "hole_barrier_eV": 0.68, "interface_energy_J_per_m2": 0.89, "rough_electron_barriers_at_the_semiconductors_upper_and_lower_faces_from_the_field_in_its_middle_eV": [1.05, 1.21], "k_mesh": [4, 2, 1], "largest_force_eV_per_angstrom": 0.068, "relaxation_settled": true, "thickest_mixed_layer_angstrom": 0.4, "contact_atoms": 70, "contact_atoms_over_3.6_angstrom_from_the_semiconductors": 44, "structure_from_the_learned_potential": {"lattice_angstrom": [[0.0, 7.861, 0.0], [-11.791, 0.0, 0.0], [0.996, 2.705, 39.666]], "species": ["In", "In", "In", "In", "In", "In", "Pd", "Pd", "Pd", "Pd", "Pd", "Pd", "Ga", "Pd", "Pd", "Pd", "In", "In", "In", "In", "Pd", "Pd", "In", "Ga", "Ga", "Ga", "Ga", "Ga", "Ga", "As", "As", "As", "As", "As", "As", "Ga", "Ga", "Ga", "Ga", "Ga", "Ga", "P", "P", "P", "P", "P", "P", "Ga", "Ga", "Ga", "Ga", "Ga", "Ga", "As", "As", "As", "As", "As", "As", "Ga", "Ga", "Ga", "Ga", "Ga", "Ga", "P", "P", "P", "P", "P", "P", "Ga", "Ga", "Ga", "Ga", "Ga", "Ga", "As", "As", "As", "As", "As", "As", "Ga", "Ga", "Ga", "Ga", "Ga", "Ga", "P", "P", "P", "P", "P", "P", "Ga", "Ga", "Ga", "Ga", "Ga", "Ga", "As", "As", "As", "As", "As", "As", "Ga", "Ga", "Ga", "Ga", "Ga", "Ga", "P", "P", "P", "P", "P", "P", "Ga", "Ga", "Ga", "Ga", "Ga", "Ga", "As", "As", "As", "As", "As", "As", "In", "In", "In", "In", "In", "In", "Pd", "Pd", "Pd", "Pd", "Pd", "Pd", "Pd", "Pd", "Pd", "Pd", "Pd", "Pd", "In", "In", "In", "In", "In", "In", "Pd", "Pd", "Pd", "Pd", "Pd", "Pd", "In", "In", "In", "In", "In", "In", "Pd", "Pd", "Pd", "Pd", "Pd", "Pd", "In", "In", "In", "In", "In", "In"], "cartesian_positions_angstrom": [[-10.96, 4.652, -15.812], [-9.128, 7.23, -15.681], [-7.056, 2.133, -15.548], [-3.184, 7.324, -15.644], [-1.184, 1.919, -15.654], [-5.037, 4.695, -15.681], [-6.067, 7.379, -15.683], [-2.141, 4.551, -15.793], [-8.119, 4.665, -15.678], [-9.876, 2.105, -15.471], [-0.335, 7.137, -15.548], [-4.247, 2.062, -15.482], [-1.372, 5.748, -13.626], [-0.234, 3.484, -13.603], [-8.118, 0.598, -13.502], [-4.004, 6.019, -13.393], [-7.006, 5.943, -13.486], [-9.239, 3.455, -13.174], [-10.866, 0.631, -13.341], [-5.31, 0.751, -13.183], [-5.733, 3.53, -13.191], [-1.87, 0.322, -13.194], [-2.931, 3.14, -13.282], [-3.481, 7.835, -11.28], [-4.473, 3.926, -11.095], [-11.78, 3.927, -11.255], [-7.928, 0.004, -11.178], [-7.39, 3.826, -11.23], [-0.517, 0.071, -11.105], [-3.935, 5.915, -9.788], [-7.831, 5.841, -9.812], [-3.923, 1.927, -9.768], [-0.018, 5.908, -9.82], [-0.025, 2.013, -9.721], [-7.825, 1.943, -9.71], [-9.82, 5.892, -8.35], [-5.896, 5.935, -8.308], [-1.969, 5.853, -8.314], [-5.86, 1.912, -8.274], [-1.994, 2.009, -8.278], [-9.826, 1.969, -8.297], [-9.822, 7.85, -6.979], [-9.83, 3.941, -6.972], [-5.894, 7.847, -6.924], [-5.888, 3.931, -6.984], [-1.968, 7.854, -6.983], [-1.97, 3.939, -6.929], [-7.861, 7.862, -5.61], [-7.861, 3.931, -5.61], [-3.93, 7.862, -5.61], [-3.93, 3.931, -5.61], [0.0, 0.0, -5.61], [0.0, 3.931, -5.61], [-7.861, 1.965, -4.171], [-7.861, 5.896, -4.171], [-3.93, 1.965, -4.171], [-3.93, 5.896, -4.171], [-11.791, 1.965, -4.171], [-11.791, 5.896, -4.171], [-9.826, 1.965, -2.731], [-9.826, 5.896, -2.731], [-5.896, 1.965, -2.731], [-5.896, 5.896, -2.731], [-1.965, 1.965, -2.731], [-1.965, 5.896, -2.731], [-9.826, 7.862, -1.39], [-9.826, 3.931, -1.39], [-5.896, 7.862, -1.39], [-5.896, 3.931, -1.39], [-1.965, 7.862, -1.39], [-1.965, 3.931, -1.39], [-7.861, 7.862, -0.048], [-7.861, 3.931, -0.048], [-3.93, 7.862, -0.048], [-3.93, 3.931, -0.048], [0.0, 0.0, -0.048], [0.0, 3.931, -0.048], [-7.861, 1.965, 1.39], [-7.861, 5.896, 1.39], [-3.93, 1.965, 1.39], [-3.93, 5.896, 1.39], [-11.791, 1.965, 1.39], [-11.791, 5.896, 1.39], [-9.826, 1.965, 2.83], [-9.826, 5.896, 2.83], [-5.896, 1.965, 2.83], [-5.896, 5.896, 2.83], [-1.965, 1.965, 2.83], [-1.965, 5.896, 2.83], [-9.826, 7.862, 4.172], [-9.826, 3.931, 4.172], [-5.896, 7.862, 4.172], [-5.896, 3.931, 4.172], [-1.965, 7.862, 4.172], [-1.965, 3.931, 4.172], [-7.861, 7.862, 5.513], [-7.861, 3.931, 5.513], [-3.93, 7.862, 5.513], [-3.93, 3.931, 5.513], [0.0, 0.0, 5.513], [0.0, 3.931, 5.513], [-7.843, 1.962, 6.99], [-7.82, 5.899, 6.939], [-3.974, 1.96, 6.964], [-3.942, 5.899, 6.978], [-11.761, 1.961, 6.94], [-11.834, 5.9, 6.916], [-9.838, 5.91, 8.252], [-1.964, 1.96, 8.3], [-1.968, 5.902, 8.404], [-9.817, 1.971, 8.416], [-5.892, 5.898, 8.449], [-5.902, 1.945, 8.49], [-9.836, 4.04, 9.656], [-9.824, 7.771, 9.679], [-1.946, 3.873, 9.678], [-1.956, 0.06, 9.711], [-5.895, 3.944, 9.834], [-5.888, 7.82, 9.896], [-11.767, 0.052, 11.028], [-11.78, 3.994, 11.026], [-7.938, 4.032, 11.092], [-3.849, 3.9, 11.091], [-7.943, 7.724, 11.157], [-3.837, 0.034, 11.186], [-8.604, 1.971, 12.247], [-11.102, 2.022, 12.41], [-0.686, 5.975, 12.465], [-3.201, 5.835, 12.526], [-4.012, 2.009, 12.627], [-7.972, 5.824, 12.818], [-2.172, 2.099, 14.543], [-6.075, 4.777, 14.571], [-8.128, 2.159, 14.807], [-10.062, 7.449, 14.875], [-0.163, 4.768, 14.852], [-4.282, 7.437, 14.871], [-5.333, 2.129, 14.776], [-11.229, 2.113, 14.882], [-3.286, 4.892, 14.904], [-9.162, 4.892, 14.974], [-1.072, 7.428, 15.06], [-7.105, 7.376, 15.043], [-1.444, 3.406, 16.858], [-7.023, 3.521, 16.876], [-3.06, 0.825, 16.988], [-9.052, 0.845, 17.139], [-5.208, 6.025, 17.148], [-10.996, 6.095, 17.184], [-4.203, 3.394, 17.034], [-10.048, 3.435, 17.106], [-2.198, 6.054, 17.142], [-6.096, 0.863, 17.169], [-8.079, 6.059, 17.242], [-0.187, 0.887, 17.269], [-4.996, 2.128, 19.451], [-10.736, 2.126, 19.517], [-6.934, 7.408, 19.476], [-3.238, 4.679, 19.37], [-1.191, 7.277, 19.439], [-9.223, 4.711, 19.464], [-6.134, 4.705, 19.398], [-0.281, 4.615, 19.3], [-7.935, 2.2, 19.364], [-4.087, 7.349, 19.401], [-2.131, 2.099, 19.357], [-9.992, 7.344, 19.469], [-2.971, 0.809, 21.687], [-8.82, 0.852, 21.599], [-5.183, 6.009, 21.695], [-1.055, 3.338, 21.652], [-11.175, 5.913, 21.61], [-6.99, 3.437, 21.769], [-4.065, 3.439, 21.739], [-9.958, 3.422, 21.843], [-5.98, 0.82, 21.752], [-2.224, 5.935, 21.698], [-0.111, 0.759, 21.671], [-8.07, 6.011, 21.691]]}, "structure_relaxed_in_r2scan": {"lattice_angstrom": [[0.0, 7.861, 0.0], [-11.791, 0.0, 0.0], [0.974, 2.749, 39.673]], "species": ["In", "In", "In", "In", "In", "In", "Pd", "Pd", "Pd", "Pd", "Pd", "Pd", "Ga", "Pd", "Pd", "Pd", "In", "In", "In", "In", "Pd", "Pd", "In", "Ga", "Ga", "Ga", "Ga", "Ga", "Ga", "As", "As", "As", "As", "As", "As", "Ga", "Ga", "Ga", "Ga", "Ga", "Ga", "P", "P", "P", "P", "P", "P", "Ga", "Ga", "Ga", "Ga", "Ga", "Ga", "As", "As", "As", "As", "As", "As", "Ga", "Ga", "Ga", "Ga", "Ga", "Ga", "P", "P", "P", "P", "P", "P", "Ga", "Ga", "Ga", "Ga", "Ga", "Ga", "As", "As", "As", "As", "As", "As", "Ga", "Ga", "Ga", "Ga", "Ga", "Ga", "P", "P", "P", "P", "P", "P", "Ga", "Ga", "Ga", "Ga", "Ga", "Ga", "As", "As", "As", "As", "As", "As", "Ga", "Ga", "Ga", "Ga", "Ga", "Ga", "P", "P", "P", "P", "P", "P", "Ga", "Ga", "Ga", "Ga", "Ga", "Ga", "As", "As", "As", "As", "As", "As", "In", "In", "In", "In", "In", "In", "Pd", "Pd", "Pd", "Pd", "Pd", "Pd", "Pd", "Pd", "Pd", "Pd", "Pd", "Pd", "In", "In", "In", "In", "In", "In", "Pd", "Pd", "Pd", "Pd", "Pd", "Pd", "In", "In", "In", "In", "In", "In", "Pd", "Pd", "Pd", "Pd", "Pd", "Pd", "In", "In", "In", "In", "In", "In"], "cartesian_positions_angstrom": [[-10.926, 4.636, -15.756], [-9.102, 7.216, -15.683], [-7.059, 2.115, -15.528], [-3.176, 7.344, -15.652], [-1.165, 1.903, -15.62], [-5.016, 4.695, -15.633], [-6.064, 7.352, -15.738], [-2.119, 4.551, -15.802], [-8.082, 4.654, -15.682], [-9.89, 2.069, -15.526], [-0.304, 7.12, -15.599], [-4.276, 2.062, -15.569], [-1.41, 5.738, -13.609], [-0.28, 3.494, -13.592], [-8.113, 0.589, -13.492], [-4.05, 6.123, -13.411], [-6.987, 5.976, -13.489], [-9.264, 3.442, -13.197], [-10.841, 0.595, -13.337], [-5.331, 0.79, -13.16], [-5.811, 3.555, -13.168], [-1.802, 0.298, -13.219], [-2.962, 3.108, -13.312], [-3.474, 7.837, -11.291], [-4.387, 3.928, -11.15], [-11.796, 3.979, -11.251], [-7.945, 0.003, -11.16], [-7.443, 3.816, -11.228], [-0.559, 0.09, -11.082], [-3.931, 5.916, -9.787], [-7.842, 5.832, -9.8], [-3.926, 1.926, -9.763], [-0.015, 5.936, -9.785], [-0.018, 2.041, -9.72], [-7.834, 1.943, -9.689], [-9.818, 5.899, -8.334], [-5.887, 5.928, -8.31], [-1.98, 5.853, -8.305], [-5.855, 1.911, -8.268], [-1.994, 2.012, -8.279], [-9.83, 1.972, -8.285], [-9.823, 7.855, -6.963], [-9.83, 3.944, -6.96], [-5.897, 7.841, -6.918], [-5.886, 3.929, -6.975], [-1.968, 7.857, -6.978], [-1.968, 3.939, -6.919], [-7.861, 7.862, -5.61], [-7.861, 3.931, -5.61], [-3.93, 7.862, -5.61], [-3.93, 3.931, -5.61], [0.0, 0.0, -5.61], [0.0, 3.931, -5.61], [-7.861, 1.965, -4.171], [-7.861, 5.896, -4.171], [-3.93, 1.965, -4.171], [-3.93, 5.896, -4.171], [-11.791, 1.965, -4.171], [-11.791, 5.896, -4.171], [-9.826, 1.965, -2.731], [-9.826, 5.896, -2.731], [-5.896, 1.965, -2.731], [-5.896, 5.896, -2.731], [-1.965, 1.965, -2.731], [-1.965, 5.896, -2.731], [-9.826, 7.862, -1.39], [-9.826, 3.931, -1.39], [-5.896, 7.862, -1.39], [-5.896, 3.931, -1.39], [-1.965, 7.862, -1.39], [-1.965, 3.931, -1.39], [-7.861, 7.862, -0.048], [-7.861, 3.931, -0.048], [-3.93, 7.862, -0.048], [-3.93, 3.931, -0.048], [0.0, 0.0, -0.048], [0.0, 3.931, -0.048], [-7.861, 1.965, 1.39], [-7.861, 5.896, 1.39], [-3.93, 1.965, 1.39], [-3.93, 5.896, 1.39], [-11.791, 1.965, 1.39], [-11.791, 5.896, 1.39], [-9.826, 1.965, 2.83], [-9.826, 5.896, 2.83], [-5.896, 1.965, 2.83], [-5.896, 5.896, 2.83], [-1.965, 1.965, 2.83], [-1.965, 5.896, 2.83], [-9.826, 7.862, 4.172], [-9.826, 3.931, 4.172], [-5.896, 7.862, 4.172], [-5.896, 3.931, 4.172], [-1.965, 7.862, 4.172], [-1.965, 3.931, 4.172], [-7.861, 7.862, 5.513], [-7.861, 3.931, 5.513], [-3.93, 7.862, 5.513], [-3.93, 3.931, 5.513], [0.0, 0.0, 5.513], [0.0, 3.931, 5.513], [-7.84, 1.959, 6.987], [-7.816, 5.898, 6.94], [-3.975, 1.957, 6.958], [-3.938, 5.898, 6.977], [-11.76, 1.958, 6.938], [-11.825, 5.898, 6.918], [-9.831, 5.9, 8.266], [-1.967, 1.942, 8.304], [-1.961, 5.895, 8.409], [-9.814, 1.956, 8.42], [-5.888, 5.892, 8.456], [-5.899, 1.932, 8.496], [-9.827, 4.016, 9.65], [-9.818, 7.764, 9.686], [-1.948, 3.857, 9.66], [-1.95, 0.046, 9.712], [-5.892, 3.933, 9.827], [-5.883, 7.813, 9.89], [-11.764, 0.036, 11.034], [-11.778, 3.952, 10.99], [-7.929, 4.012, 11.092], [-3.848, 3.889, 11.078], [-7.93, 7.698, 11.166], [-3.831, 0.008, 11.182], [-8.58, 1.948, 12.259], [-11.079, 2.003, 12.413], [-0.692, 5.909, 12.401], [-3.188, 5.812, 12.507], [-3.953, 1.994, 12.617], [-7.998, 5.8, 12.798], [-2.181, 2.152, 14.589], [-6.111, 4.769, 14.589], [-8.117, 2.18, 14.83], [-10.079, 7.471, 14.903], [-0.195, 4.805, 14.823], [-4.263, 7.461, 14.882], [-5.298, 2.144, 14.781], [-11.233, 2.15, 14.891], [-3.342, 4.916, 14.914], [-9.195, 4.914, 14.992], [-1.113, 7.462, 15.114], [-7.101, 7.35, 15.058], [-1.386, 3.442, 16.905], [-7.012, 3.509, 16.957], [-3.065, 0.868, 17.042], [-9.044, 0.881, 17.136], [-5.181, 6.042, 17.175], [-11.049, 6.07, 17.188], [-4.183, 3.41, 17.046], [-10.064, 3.448, 17.102], [-2.211, 6.075, 17.147], [-6.101, 0.864, 17.142], [-8.074, 6.067, 17.242], [-0.174, 0.915, 17.265], [-5.084, 2.134, 19.419], [-10.795, 2.144, 19.526], [-6.936, 7.395, 19.453], [-3.216, 4.716, 19.347], [-1.164, 7.339, 19.409], [-9.183, 4.724, 19.439], [-6.118, 4.727, 19.407], [-0.285, 4.646, 19.318], [-7.968, 2.183, 19.387], [-4.081, 7.379, 19.407], [-2.163, 2.121, 19.394], [-9.993, 7.355, 19.442], [-3.0, 0.798, 21.739], [-8.898, 0.83, 21.641], [-5.145, 6.046, 21.746], [-1.072, 3.374, 21.683], [-11.144, 5.936, 21.621], [-7.009, 3.452, 21.729], [-4.076, 3.453, 21.704], [-9.959, 3.442, 21.848], [-6.007, 0.825, 21.754], [-2.207, 5.956, 21.699], [-0.124, 0.78, 21.684], [-8.056, 6.028, 21.691]]}}, {"contact_face": "(110)", "contact_strains_percent": [5.8, -3.3], "area_angstrom2": 77.2, "formula": "As25Ga50In30P20Pd31", "electron_barrier_eV": 1.2, "hole_barrier_eV": 0.61, "interface_energy_J_per_m2": 0.84, "k_mesh": [6, 2, 1], "largest_force_eV_per_angstrom": 0.045, "relaxation_settled": true, "thickest_mixed_layer_angstrom": 0.4, "contact_atoms": 61, "contact_atoms_over_3.6_angstrom_from_the_semiconductors": 40, "structure_from_the_learned_potential": {"lattice_angstrom": [[3.93, 3.931, 0.0], [-11.791, 7.861, 0.0], [3.252, 1.275, 40.943]], "species": ["In", "In", "In", "In", "In", "Pd", "Pd", "Pd", "Pd", "Pd", "Pd", "Pd", "Pd", "Pd", "In", "In", "In", "Pd", "In", "In", "Ga", "Ga", "Ga", "Ga", "Ga", "As", "As", "As", "As", "As", "Ga", "Ga", "Ga", "Ga", "Ga", "P", "P", "P", "P", "P", "Ga", "Ga", "Ga", "Ga", "Ga", "As", "As", "As", "As", "As", "Ga", "Ga", "Ga", "Ga", "Ga", "P", "P", "P", "P", "P", "Ga", "Ga", "Ga", "Ga", "Ga", "As", "As", "As", "As", "As", "Ga", "Ga", "Ga", "Ga", "Ga", "P", "P", "P", "P", "P", "Ga", "Ga", "Ga", "Ga", "Ga", "As", "As", "As", "As", "As", "Ga", "Ga", "Ga", "Ga", "Ga", "P", "P", "P", "P", "P", "Ga", "Ga", "Ga", "Ga", "Ga", "As", "As", "As", "As", "As", "Ga", "Ga", "Ga", "Ga", "Pd", "Ga", "Pd", "Pd", "Pd", "Pd", "In", "In", "In", "In", "In", "Pd", "Pd", "Pd", "Pd", "Pd", "In", "Pd", "In", "In", "In", "In", "Pd", "Pd", "Pd", "Pd", "Pd", "In", "In", "In", "In", "In", "Pd", "Pd", "Pd", "Pd", "Pd", "In", "In", "In", "In", "In"], "cartesian_positions_angstrom": [[-4.688, 3.361, -15.644], [-11.268, 8.527, -15.68], [-5.695, 6.37, -15.634], [-6.623, 9.247, -15.625], [-0.036, 3.887, -15.473], [-3.503, 8.117, -15.609], [-8.688, 7.355, -15.78], [2.505, 2.633, -15.464], [-2.483, 5.115, -15.522], [-2.091, 1.998, -15.46], [-5.523, 4.75, -13.319], [-10.64, 6.954, -13.445], [0.374, 1.964, -13.3], [-0.525, 5.92, -13.306], [-8.034, 5.903, -13.43], [-8.745, 8.942, -13.242], [-3.307, 6.525, -13.308], [-5.893, 7.764, -13.107], [-2.123, 3.537, -13.122], [2.057, 4.259, -13.157], [-11.527, 7.934, -11.31], [-4.297, 3.84, -11.338], [-0.007, 3.922, -11.331], [-7.261, 7.883, -11.027], [-4.498, 7.856, -11.011], [-7.819, 9.906, -9.77], [-3.956, 5.8, -9.79], [0.032, 1.986, -9.792], [-0.038, 5.869, -9.804], [-7.853, 5.907, -9.704], [-1.971, 1.963, -8.346], [-9.81, 9.857, -8.316], [-1.981, 5.854, -8.321], [-5.896, 9.888, -8.262], [-5.874, 5.836, -8.27], [-9.821, 7.907, -6.943], [-5.9, 3.881, -6.951], [-5.894, 7.86, -6.975], [1.969, 3.947, -6.972], [-1.972, 3.906, -6.97], [-7.861, 7.862, -5.61], [-3.93, 3.931, -5.61], [-3.93, 7.862, -5.61], [0.0, 0.0, -5.61], [0.0, 3.931, -5.61], [-7.861, 9.827, -4.171], [-3.93, 5.896, -4.171], [-7.861, 5.896, -4.171], [0.0, 1.965, -4.171], [0.0, 5.896, -4.171], [-9.826, 9.827, -2.731], [-5.896, 5.896, -2.731], [-5.896, 9.827, -2.731], [-1.965, 1.965, -2.731], [-1.965, 5.896, -2.731], [-9.826, 7.862, -1.39], [-5.896, 3.931, -1.39], [-5.896, 7.862, -1.39], [1.965, 3.931, -1.39], [-1.965, 3.931, -1.39], [-7.861, 7.862, -0.048], [-3.93, 3.931, -0.048], [-3.93, 7.862, -0.048], [0.0, 0.0, -0.048], [0.0, 3.931, -0.048], [-7.861, 9.827, 1.39], [-3.93, 5.896, 1.39], [-7.861, 5.896, 1.39], [0.0, 1.965, 1.39], [0.0, 5.896, 1.39], [-9.826, 9.827, 2.83], [-5.896, 5.896, 2.83], [-5.896, 9.827, 2.83], [-1.965, 1.965, 2.83], [-1.965, 5.896, 2.83], [-9.826, 7.862, 4.172], [-5.896, 3.931, 4.172], [-5.896, 7.862, 4.172], [1.965, 3.931, 4.172], [-1.965, 3.931, 4.172], [-7.861, 7.862, 5.513], [-3.93, 3.931, 5.513], [-3.93, 7.862, 5.513], [0.0, 0.0, 5.513], [0.0, 3.931, 5.513], [-7.854, 9.821, 6.956], [-3.926, 5.905, 6.955], [-7.847, 5.898, 6.961], [-0.016, 1.956, 6.948], [-0.016, 5.896, 6.938], [-1.996, 1.93, 8.372], [-9.836, 9.808, 8.374], [-1.961, 5.93, 8.394], [-5.883, 9.824, 8.397], [-5.878, 5.917, 8.404], [-1.994, 3.923, 9.667], [1.916, 3.894, 9.732], [-9.828, 7.856, 9.736], [-5.854, 3.968, 9.776], [-5.861, 7.869, 9.779], [-0.095, 3.864, 11.04], [3.898, 3.912, 11.046], [-3.858, 3.982, 11.108], [-7.858, 7.869, 11.085], [-3.872, 7.963, 11.126], [-0.12, 5.857, 12.444], [-7.877, 9.83, 12.522], [-0.156, 1.892, 12.531], [-7.825, 5.979, 12.617], [-3.724, 5.985, 12.656], [1.716, 5.193, 13.873], [1.856, 1.805, 13.886], [-5.804, 6.457, 14.037], [-5.931, 9.974, 14.069], [-1.736, 6.372, 14.224], [-3.861, 4.332, 14.671], [1.493, 3.414, 15.782], [-9.997, 8.076, 15.847], [-5.802, 8.171, 15.942], [-3.137, 2.381, 16.008], [-1.213, 4.43, 16.026], [-3.304, 6.947, 16.304], [-7.952, 9.917, 16.185], [-7.908, 6.416, 16.196], [-0.561, 1.45, 16.201], [-5.541, 5.143, 16.272], [-7.976, 8.187, 18.396], [3.453, 3.695, 18.467], [-1.291, 2.967, 18.505], [-1.736, 5.982, 18.478], [-3.833, 4.099, 18.251], [-7.512, 4.794, 18.421], [0.818, 4.809, 18.424], [1.444, 1.764, 18.427], [-5.456, 6.737, 18.541], [-5.95, 10.095, 18.569], [-5.308, 8.332, 20.775], [-10.169, 8.03, 20.716], [1.049, 3.249, 20.833], [0.331, 6.47, 20.66], [-4.111, 5.487, 20.701], [-2.37, 7.647, 20.662], [-7.553, 6.627, 20.703], [-8.097, 9.852, 20.767], [-0.949, 1.328, 20.762], [-1.553, 4.454, 20.855], [-7.598, 8.163, 22.963], [3.399, 3.651, 23.017], [-1.09, 2.815, 23.159], [-2.282, 6.133, 22.992], [-7.248, 5.054, 22.994], [-5.043, 6.826, 23.027], [-5.796, 10.258, 22.961], [1.49, 1.62, 23.126], [0.786, 4.848, 23.084], [-3.958, 3.88, 23.078]]}, "structure_relaxed_in_r2scan": {"lattice_angstrom": [[3.93, 3.931, 0.0], [-11.791, 7.861, 0.0], [3.245, 1.279, 40.92]], "species": ["In", "In", "In", "In", "In", "Pd", "Pd", "Pd", "Pd", "Pd", "Pd", "Pd", "Pd", "Pd", "In", "In", "In", "Pd", "In", "In", "Ga", "Ga", "Ga", "Ga", "Ga", "As", "As", "As", "As", "As", "Ga", "Ga", "Ga", "Ga", "Ga", "P", "P", "P", "P", "P", "Ga", "Ga", "Ga", "Ga", "Ga", "As", "As", "As", "As", "As", "Ga", "Ga", "Ga", "Ga", "Ga", "P", "P", "P", "P", "P", "Ga", "Ga", "Ga", "Ga", "Ga", "As", "As", "As", "As", "As", "Ga", "Ga", "Ga", "Ga", "Ga", "P", "P", "P", "P", "P", "Ga", "Ga", "Ga", "Ga", "Ga", "As", "As", "As", "As", "As", "Ga", "Ga", "Ga", "Ga", "Ga", "P", "P", "P", "P", "P", "Ga", "Ga", "Ga", "Ga", "Ga", "As", "As", "As", "As", "As", "Ga", "Ga", "Ga", "Ga", "Pd", "Ga", "Pd", "Pd", "Pd", "Pd", "In", "In", "In", "In", "In", "Pd", "Pd", "Pd", "Pd", "Pd", "In", "Pd", "In", "In", "In", "In", "Pd", "Pd", "Pd", "Pd", "Pd", "In", "In", "In", "In", "In", "Pd", "Pd", "Pd", "Pd", "Pd", "In", "In", "In", "In", "In"], "cartesian_positions_angstrom": [[-4.66, 3.352, -15.626], [-11.309, 8.506, -15.641], [-5.667, 6.356, -15.605], [-6.654, 9.232, -15.585], [-0.041, 3.882, -15.442], [-3.48, 8.098, -15.618], [-8.754, 7.371, -15.779], [2.455, 2.612, -15.52], [-2.473, 5.126, -15.546], [-2.095, 1.988, -15.425], [-5.53, 4.752, -13.29], [-10.654, 6.945, -13.432], [0.37, 1.936, -13.251], [-0.568, 5.948, -13.268], [-8.019, 5.937, -13.438], [-8.771, 8.936, -13.239], [-3.301, 6.523, -13.292], [-5.826, 7.768, -13.154], [-2.11, 3.549, -13.116], [2.04, 4.231, -13.161], [-11.58, 7.949, -11.288], [-4.243, 3.846, -11.312], [-0.002, 3.934, -11.3], [-7.264, 7.897, -11.076], [-4.524, 7.866, -10.999], [-7.822, 9.912, -9.775], [-3.948, 5.811, -9.779], [0.028, 1.998, -9.765], [-0.029, 5.876, -9.777], [-7.847, 5.923, -9.712], [-1.968, 1.969, -8.325], [-9.803, 9.86, -8.307], [-1.979, 5.862, -8.307], [-5.89, 9.894, -8.27], [-5.88, 5.846, -8.272], [-9.821, 7.908, -6.936], [-5.898, 3.892, -6.94], [-5.893, 7.868, -6.972], [1.97, 3.948, -6.959], [-1.969, 3.917, -6.955], [-7.861, 7.862, -5.61], [-3.93, 3.931, -5.61], [-3.93, 7.862, -5.61], [0.0, 0.0, -5.61], [0.0, 3.931, -5.61], [-7.861, 9.827, -4.171], [-3.93, 5.896, -4.171], [-7.861, 5.896, -4.171], [0.0, 1.965, -4.171], [0.0, 5.896, -4.171], [-9.826, 9.827, -2.731], [-5.896, 5.896, -2.731], [-5.896, 9.827, -2.731], [-1.965, 1.965, -2.731], [-1.965, 5.896, -2.731], [-9.826, 7.862, -1.39], [-5.896, 3.931, -1.39], [-5.896, 7.862, -1.39], [1.965, 3.931, -1.39], [-1.965, 3.931, -1.39], [-7.861, 7.862, -0.048], [-3.93, 3.931, -0.048], [-3.93, 7.862, -0.048], [0.0, 0.0, -0.048], [0.0, 3.931, -0.048], [-7.861, 9.827, 1.39], [-3.93, 5.896, 1.39], [-7.861, 5.896, 1.39], [0.0, 1.965, 1.39], [0.0, 5.896, 1.39], [-9.826, 9.827, 2.83], [-5.896, 5.896, 2.83], [-5.896, 9.827, 2.83], [-1.965, 1.965, 2.83], [-1.965, 5.896, 2.83], [-9.826, 7.862, 4.172], [-5.896, 3.931, 4.172], [-5.896, 7.862, 4.172], [1.965, 3.931, 4.172], [-1.965, 3.931, 4.172], [-7.861, 7.862, 5.513], [-3.93, 3.931, 5.513], [-3.93, 7.862, 5.513], [0.0, 0.0, 5.513], [0.0, 3.931, 5.513], [-7.854, 9.824, 6.956], [-3.925, 5.906, 6.953], [-7.847, 5.899, 6.961], [-0.013, 1.959, 6.948], [-0.013, 5.898, 6.936], [-1.994, 1.94, 8.373], [-9.834, 9.814, 8.376], [-1.958, 5.933, 8.392], [-5.882, 9.826, 8.4], [-5.876, 5.922, 8.405], [-1.992, 3.933, 9.663], [1.918, 3.906, 9.721], [-9.826, 7.863, 9.729], [-5.848, 3.97, 9.766], [-5.858, 7.872, 9.774], [-0.09, 3.875, 11.032], [3.901, 3.924, 11.031], [-3.858, 3.981, 11.11], [-7.857, 7.876, 11.08], [-3.864, 7.961, 11.114], [-0.092, 5.861, 12.435], [-7.881, 9.847, 12.508], [-0.144, 1.909, 12.513], [-7.828, 5.975, 12.604], [-3.751, 5.991, 12.642], [1.733, 5.193, 13.872], [1.858, 1.824, 13.88], [-5.812, 6.434, 14.032], [-5.928, 9.969, 14.031], [-1.752, 6.33, 14.2], [-3.913, 4.315, 14.64], [1.508, 3.442, 15.816], [-9.993, 8.073, 15.817], [-5.824, 8.157, 15.915], [-3.158, 2.395, 16.03], [-1.227, 4.399, 16.017], [-3.312, 6.976, 16.267], [-7.94, 9.921, 16.18], [-7.928, 6.386, 16.196], [-0.548, 1.464, 16.196], [-5.525, 5.142, 16.309], [-7.913, 8.179, 18.347], [3.415, 3.702, 18.424], [-1.32, 2.931, 18.518], [-1.79, 5.961, 18.471], [-3.863, 4.071, 18.289], [-7.45, 4.829, 18.443], [0.785, 4.783, 18.424], [1.455, 1.73, 18.442], [-5.412, 6.783, 18.548], [-5.935, 10.12, 18.611], [-5.258, 8.346, 20.806], [-10.188, 8.028, 20.748], [0.962, 3.24, 20.823], [0.272, 6.409, 20.713], [-4.147, 5.483, 20.73], [-2.388, 7.634, 20.678], [-7.522, 6.659, 20.704], [-8.115, 9.849, 20.75], [-0.976, 1.269, 20.772], [-1.603, 4.415, 20.849], [-7.614, 8.186, 22.969], [3.442, 3.602, 23.077], [-1.078, 2.83, 23.13], [-2.254, 6.116, 22.99], [-7.207, 5.073, 23.01], [-5.032, 6.851, 23.058], [-5.784, 10.263, 22.934], [1.483, 1.632, 23.117], [0.831, 4.826, 23.092], [-3.964, 3.874, 23.076]]}}], "notes_on_the_results": {"notes": ["the search could add or remove atoms at the chemical potentials given, as if from a reservoir, and the interface energy includes what that gained; had the two crystals been their only source, with pure elements left over or the alloy's proportions shifted, the same cells would give 1.13 J/m², or less if those elements reacted in turn", "along (001) this ordered alloy is a stack of pure planes, and the search tried only three of each face's four endings, so which parent compound's layer meets the contact, and a surplus of up to a plane, may come from that limit or from only a slight preference"]}, "run_times": ["structure search with the learned potential PET-MAD, 6 runs (156 to 179 atoms): 672 to 1,225 s each on 16 vCPUs (AMD EPYC, Intel Xeon).", "r²SCAN relaxation in our DFT code, 4 runs (156 to 179 atoms): 532 to 703 s each on 16 vCPUs (AMD EPYC, Intel Xeon).", "r²SCAN single point in our DFT code (176 atoms): 200 s on 60 vCPUs (AMD EPYC).", "r²SCAN single point in our DFT code, 3 runs (156 to 179 atoms): 143 to 437 s each on 60 vCPUs (AMD EPYC)."]}